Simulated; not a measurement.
{"formula": "Rb2Te3", "space_group": "Pnma", "property": "point defect", "of": {"defect": "Rb vacancy"}, "method": {"name": "HSE06 supercell at one k-point, with the atoms held where r²SCAN+rVV10 left them after a search in PBEsol, and corrected for its size", "program": "VASP 6.6.1, with our DFT code for the band gap and the permittivities, and pydefect 0.10.1 for the correction"}, "notes": ["Charges from +3 to −1 were calculated, in a supercell of 60 atoms whose images lie 10.6 Å apart. There, at one mean-value k-point, away from Γ, VASP relaxed eight defect structures with PBEsol, and then, with r²SCAN+rVV10, the best at each charge that the defect held. A relaxation stops, often at its first step in the second functional, once it is predicted to gain under 4 meV more in the first or 8 meV in the second, and that gain is counted. One that runs out of steps may have up to 50 meV left. The size correction (after Kumagai and Oba) uses a static permittivity of 5.3 to 17.6 by axis.", "The remaining notes are on the crystal's structure and ground state.", "Without spin–orbit coupling, a narrow gap in r²SCAN+rVV10 of a compound of Sb, Te, Hg or Tl can be too wide as well as too narrow."], "caution": "Some of these results are doubtful; see the notes after them.", "values": {"host_band_gap_eV": 1.39, "stable_charges": [0, -1], "transition_levels": [{"charges": "0/-1", "above_valence_band_eV": null, "below_conduction_band_eV": null}]}, "structure": {"cell": {"a": 16.203, "b": 10.618, "c": 4.646}, "sites": [["Rb", "8d", 0.1234, 0.0314, 0.2188], ["Te", "4c", 0.0139, 0.25, 0.7024], ["Te", "4c", 0.2413, 0.25, 0.7822], ["Te", "4c", 0.376, 0.25, 0.1744]], "relaxed_in": "r²SCAN+rVV10", "starting_structure": "a measured one from the Crystallography Open Database"}, "ground_state": {"method": "r²SCAN+rVV10", "program": "our DFT code", "energy_above_hull_meV_per_atom": 0, "magnetic_order": "none"}, "notes_on_the_results": {"notes": ["VASP then ran HSE06 on two of the defect's structures and on the perfect cell, with the atoms held. Those are the states that were stable in r²SCAN or might become so, and the hybrid hasn't tested any other charge. The valence-band top is the perfect cell's highest level, moved by r²SCAN's step from its k-point to the true top, and the gap of 1.4 eV is HSE06's by our DFT code. These values leave out spin–orbit coupling, which hardly changes the ground state's gap.", "A carrier is widely spread in the hybrid. In so small a cell its exchange with itself and the size correction then make its level too deep, so that isn't settled. In our tests such acceptors came out 0.15 to 0.35 eV deeper than measured.", "As the Fermi level rises through the gap, the defect's charge goes from 0 to −1. (0/−1) isn't settled, and came out 0.19 eV above the valence-band top and 1.20 eV below the conduction-band bottom. No positive state was found to be stable in the gap.", "Counting from the valence-band top, the study from r²SCAN+rVV10's energies, in the same gap, has (0/−1) not settled.", "At a charge of 0, with one unpaired electron and 30% of the atoms' spin on four Te, its 8 nearest Te (at first 3.63 to 3.99 Å away) move by under 0.05 Å on average. At a charge of −1, its 8 nearest Te (at first 3.63 to 3.99 Å away) move about 0.05 Å outwards.", "At a charge of 0 a carrier has a wide orbital, which in so small a cell gains up to 0.05 eV too much by exchange with itself, so it may be bound that much less. At a charge of 0 the structure wasn't relaxed in the hybrid, and may spread the hole too far in so polar a crystal, so its level may be deeper."], "on_the_method": {"known_error": "This sort of defect wasn't checked systematically, but donors' levels deeper than 0.1 eV were 0.3 eV from measured ones on average, and anion vacancies' 0.5 eV."}}, "run_times": {"this_property": ["Our DFT code, r²SCAN single point, 2 runs (20 atoms): 14 s (16 k-points) and 23 s (48 k-points) on 4 vCPUs.", "Our DFT code, r²SCAN single point with band energies, 4 runs (20 atoms, 36 k-points): from 42 s (bands at 4 k-points) to 93 s (bands at 19 k-points) on 4 vCPUs, summing to 5.1 min.", "Our DFT code, HSE06 single point with band energies (20 atoms, 10 k-points, bands at 4 k-points): 2.5 min on 32 vCPUs (Intel Xeon).", "Our DFT code, r²SCAN single point with band energies (20 atoms, 30 k-points, bands at 4 k-points): 60 s on 4 vCPUs (Intel Xeon).", "Our DFT code, r²SCAN DFPT Γ-point phonons, permittivity and Born charges with their ground state (20 atoms, 36 k-points, 108-point k-mesh for the density and further k-points of its own for the field's response): 11 min on 16 vCPUs (Intel Xeon).", "pydefect, finite-size charge corrections, 20 runs: 2 to 7 s each on 4 vCPUs (AMD EPYC), summing to 82 s.", "Its runs, timed or not, include those on the perfect crystal, and the semilocal search for the defect's structures."]}}